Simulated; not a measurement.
{"formula": "ThPaSbN2", "space_group": "I4mm", "property": "Mössbauer parameters", "of": {"nucleus": "121Sb"}, "method": {"name": "r²SCAN", "program": "dft", "known_error": "In our tests its isomer shifts missed 16 measured ones by 0.5 mm/s on average, and its quadrupole couplings missed 83 measured ones of various elements, three of them Sb's, by 10% in the median."}, "notes": ["The parameters are for atoms at rest. Velocities are for the γ ray of 37.13 keV. The coupling is eQVzz, for the ground level's tabulated quadrupole moment Q of −543 mb (Stone, IAEA, INDC(NDS)-0833, 2021).", "The isomer shift is against InSb, from the density at the nucleus by a straight line that is fitted to the measured shifts of 16 sites. In our tests that line put InSb itself at +0.47 mm/s, and not at zero. How well it ranks similar crystals hasn't been tested.", "Spin–orbit coupling is left out, which can move the gradients at and beside Th, Pa and Sb. In our tests it moved some heavy elements' by next to nothing, and Bi's in Bi₂Se₃ by over half.", "The remaining notes are on the crystal's structure and ground state.", "Few compounds of Pa have been made, so a missing competing phase is likelier than usual.", "The ground state's two gaps alone don't show whether spin–orbit coupling has inverted the bands.", "With spin–orbit coupling a gap in r²SCAN is usually too narrow, unless the bands are inverted, so it needn't be nearer the real one than the gap without."], "caution": "The crystal's structure or ground state is in some doubt; see the notes after the results.", "structure": {"cell": {"a": 3.99, "c": 12.734}, "sites": [["Th", "2a", 0, 0, 0], ["Pa", "2a", 0, 0, 0.3161], ["Sb", "2a", 0, 0, 0.6606], ["N", "4b", 0, 0.5, 0.3984]], "relaxed_in": "r²SCAN", "starting_structure": "a calculated one from the Alexandria database"}, "values": {"sites": {"Sb": {"isomer_shift_mm_per_s": 0.91, "quadrupole_coupling_mm_per_s": 1.32, "Vzz_1e21_V_per_m2": -3.01, "asymmetry": 0, "Vzz_axis": "along c"}}}, "ground_state": {"method": "r²SCAN", "program": "dft", "energy_above_hull_meV_per_atom": 0, "magnetic_order": "none"}, "notes_on_the_results": {"notes": ["By Löwdin's projections, Sb's valence shell holds 1.55 s and 3.76 p electrons, of which the p orbital along the axis of Vzz holds 1.26 electrons, and the two across it 1.25 each on average. These counts move charge from anions to cations, so they compare only between sites with like neighbours, and to about 0.03 electron. In our tests an imbalance of under 0.2 electron followed the gradient poorly. In a few test crystals an s electron was worth about −19 mm/s of shift, and a p electron +1.", "The remaining notes are on the crystal's structure and ground state.", "In r²SCAN, a gap as narrow as this crystal's is often half the real one, or less."]}, "run_times": {"this_property": ["r²SCAN single point with electric field gradients (5 atoms, 400 k-points): 20 s on 4 vCPUs (Intel Xeon).", "r²SCAN single point (5 atoms, 400 k-points): 25 s on 4 vCPUs (Intel Xeon).", "Together these used 3.0 vCPU-minutes."]}}